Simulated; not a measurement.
{"material": "Ge/Zn₀.₇₅Mg₀.₂₅Se on Ge(110)", "family": "junctions between semiconductors of different families", "design": {"substrate": "Ge", "face": "110", "first": "Ge", "second": "Zn0.75Mg0.25Se"}, "junction": "Ge/Zn₀.₇₅Mg₀.₂₅Se on Ge(110)", "substrate": "Ge", "face": "110", "method": "VASP. Each layer is strained to the substrate's lattice and relaxed in r²SCAN+rVV10. Its band edges are HSE06's, plus the shift that spin–orbit coupling gives the valence edge in r²SCAN. A superlattice of the two, relaxed in r²SCAN, lines them up. An alloy's conduction edge is the centre of its lowest unfolded valley. Its valence edge comes from the centre of its cell's three top levels, split again by the standard three-band formula, with its parents' calculated splitting under this strain and the cell's own strength of spin–orbit coupling.", "check_against_measurements": {"summary": "Against 14 measured junctions between families, the barrier for holes missed by 0.38 eV on average and by up to 0.75. Ten have germanium or its tin alloy as one side, six of them from one laboratory, and all ten steps came out too large in size. Only two join a III–V to a II–VI, and both came out about 0.2 eV too small. The other two, with silicon and copper chloride, came out 0.6 eV too small, and silicon-rich layers were left out of these rules after that was seen. Ten were measured on (001), where the offset depends on the interface's make-up, and all were calculated on (110). Barriers for electrons missed by 0.34 on average, their changes were no better than predicting none, and the gaps weren't scored.", "properties": {"barrier for holes": {"bar": "missed, with values 0.38 eV off on average against a bar of 0.34, though its error in a change is 0.17 where predicting no change has 0.49", "least_change_taken_as_resolved": "0.65 eV"}}, "failed": {"barrier for electrons": "an error in a change of 0.34 eV, against a bar of 0.17 and 0.33 for predicting no change"}}, "limits": "The atoms are at rest and the interfaces abrupt. Each layer is taken as coherent and uniform, whether or not it could be grown so. This method's gaps are mostly too small, by up to about 0.3 eV in cubic III–V compounds, 0.5 in cubic II–VI ones and 0.9 in ZnO, so it can close a narrow gap that is really open. Real interfaces between families mix and dope each other, which is left out. Against the centre of the top levels in cells of 256 atoms, in r²SCAN without spin–orbit coupling, an alloy's valence edge was mostly within 0.04 eV, but up to 0.12 too low in alloys of very unlike anions, whose highest, partly localised level lay up to 0.18 above it. The small cell also mixes the valleys, so the conduction edge can lie 0.3 eV above the cell's lowest level, and is then uncertain by about 0.1.", "definition": "A barrier is the step in energy that a carrier meets in passing from the first layer into the second, as the mean of the superlattice's two interfaces. For electrons it is the second layer's conduction edge less the first's, and for holes the first layer's valence edge less the second's.", "barriers_eV": {"HSE06": {"electrons": 0.119, "holes": 1.725}, "HSE06 with spin–orbit coupling": {"electrons": 0.119, "holes": 1.715}}, "alignment_as_calculated": "of type I, with both carriers in the first layer, though its smaller barrier is near enough to zero for the method's error to change the type", "first_layer": {"material": "Ge", "cell": "four atoms", "unstrained_a_by_Vegards_law_A": 5.65, "mean_strain_in_plane_percent": 0.0, "strain_along_growth_axis_percent": -0.0, "mean_tensile_stress_in_plane_GPa": -0.1, "mean_bond_lengths_A": {"Ge–Ge": 2.447}, "band_gap_eV": {"HSE06": 0.812, "HSE06 with spin–orbit coupling": 0.716}, "HSE06_valleys_above_conduction_edge_eV": {"L": [-0.0, -0.0, 0.0, 0.0], "Γ": [0.09], "Δ": [0.24, 0.24, 0.24], "X": [0.44, 0.44, 0.44]}, "r2SCAN_splitting_of_top_two_valence_bands_eV": 0.0, "structure_before_relaxing": {"cell_A": [[3.995, 0.0, 0.0], [0.0, 5.65, 0.0], [0.0, 0.0, 3.995]], "symbols": ["Ge", "Ge", "Ge", "Ge"], "positions_A": [[0.0, 0.0, 0.999], [0.0, 1.412, 2.996], [1.998, 2.825, 2.996], [1.998, 4.238, 0.999]]}, "structure_after_relaxing": {"cell_A": [[3.995, 0.0, 0.0], [0.0, 5.65, 0.0], [0.0, 0.0, 3.995]], "symbols": ["Ge", "Ge", "Ge", "Ge"], "positions_A": [[0.0, 0.0, 0.999], [0.0, 1.412, 2.996], [1.998, 2.825, 2.996], [1.998, 4.238, 0.999]]}}, "second_layer": {"material": "Zn0.75Mg0.25Se", "cell": "one special quasirandom structure of 32 atoms", "unstrained_a_by_Vegards_law_A": 5.719, "mean_strain_in_plane_percent": -1.21, "strain_along_growth_axis_percent": 1.07, "mean_tensile_stress_in_plane_GPa": -1.3, "mean_bond_lengths_A": {"Mg–Se": 2.531, "Zn–Se": 2.445}, "band_gap_eV": {"HSE06": 2.656, "HSE06 with spin–orbit coupling": 2.55}, "HSE06_valleys_above_conduction_edge_eV": {"Γ": [0.0], "X": [1.2, 1.19, 1.09], "L": [1.32, 1.32, 1.2, 1.19], "Δ": [1.33, 1.33, 1.24]}, "splitting_of_top_two_valence_bands_from_its_parents_under_this_strain_eV": 0.077, "small_cells_own_highest_level_above_the_valence_edge_eV": 0.003, "structure_before_relaxing": {"cell_A": [[7.99, 0.0, 0.0], [0.0, 11.3, 0.0], [0.0, 0.0, 8.147]], "symbols": ["Zn", "Se", "Zn", "Se", "Zn", "Se", "Zn", "Se", "Zn", "Se", "Zn", "Se", "Mg", "Se", "Mg", "Se", "Zn", "Se", "Zn", "Se", "Mg", "Se", "Zn", "Se", "Zn", "Se", "Zn", "Se", "Mg", "Se", "Zn", "Se"], "positions_A": [[0.0, 0.0, 1.018], [0.0, 1.412, 3.055], [1.998, 2.825, 3.055], [1.998, 4.238, 1.018], [0.0, 0.0, 5.092], [0.0, 1.412, 7.129], [1.998, 2.825, 7.129], [1.998, 4.238, 5.092], [0.0, 5.65, 1.018], [0.0, 7.062, 3.055], [1.998, 8.475, 3.055], [1.998, 9.888, 1.018], [0.0, 5.65, 5.092], [0.0, 7.062, 7.129], [1.998, 8.475, 7.129], [1.998, 9.888, 5.092], [3.995, 0.0, 1.018], [3.995, 1.412, 3.055], [5.993, 2.825, 3.055], [5.993, 4.238, 1.018], [3.995, 0.0, 5.092], [3.995, 1.412, 7.129], [5.993, 2.825, 7.129], [5.993, 4.238, 5.092], [3.995, 5.65, 1.018], [3.995, 7.062, 3.055], [5.993, 8.475, 3.055], [5.993, 9.888, 1.018], [3.995, 5.65, 5.092], [3.995, 7.062, 7.129], [5.993, 8.475, 7.129], [5.993, 9.888, 5.092]]}, "structure_after_relaxing": {"cell_A": [[7.99, 0.0, 0.0], [0.0, 11.3, 0.0], [0.0, 0.0, 8.175]], "symbols": ["Zn", "Se", "Zn", "Se", "Zn", "Se", "Zn", "Se", "Zn", "Se", "Zn", "Se", "Mg", "Se", "Mg", "Se", "Zn", "Se", "Zn", "Se", "Mg", "Se", "Zn", "Se", "Zn", "Se", "Zn", "Se", "Mg", "Se", "Zn", "Se"], "positions_A": [[-0.016, 0.037, 1.029], [-0.008, 1.398, 3.057], [1.981, 2.819, 3.024], [1.989, 4.242, 1.02], [-0.02, 0.012, 5.091], [-0.002, 1.38, 7.152], [1.979, 2.819, 7.187], [1.997, 4.111, 5.105], [-0.015, 5.647, 1.037], [0.0, 7.09, 3.001], [1.984, 8.515, 3.027], [2.002, 9.976, 1.085], [-0.004, 5.637, 5.096], [-0.044, 7.03, 7.214], [1.996, 8.505, 7.207], [1.94, 9.867, 5.061], [4.016, 0.047, 1.04], [4.002, 1.456, 3.008], [6.01, 2.821, 3.034], [6.001, 4.221, 1.029], [3.996, 0.029, 5.107], [3.995, 1.441, 7.222], [6.01, 2.818, 7.184], [5.994, 4.107, 5.104], [4.011, 5.647, 1.037], [3.992, 7.107, 3.004], [6.004, 8.509, 3.024], [5.993, 9.912, 1.014], [3.999, 5.64, 5.095], [4.054, 7.045, 7.209], [6.013, 8.495, 7.183], [6.036, 9.822, 5.107]]}}, "superlattice_before_relaxing": {"cell_A": [[7.99, 0.0, 0.0], [0.0, 11.3, 0.0], [0.0, 0.0, 32.33]], "symbols": ["Ge", "Ge", "Ge", "Ge", "Ge", "Ge", "Ge", "Ge", "Ge", "Ge", "Ge", "Ge", "Ge", "Ge", "Ge", "Ge", "Ge", "Ge", "Ge", "Ge", "Ge", "Ge", "Ge", "Ge", "Ge", "Ge", "Ge", "Ge", "Ge", "Ge", "Ge", "Ge", "Ge", "Ge", "Ge", "Ge", "Ge", "Ge", "Ge", "Ge", "Ge", "Ge", "Ge", "Ge", "Ge", "Ge", "Ge", "Ge", "Ge", "Ge", "Ge", "Ge", "Ge", "Ge", "Ge", "Ge", "Ge", "Ge", "Ge", "Ge", "Ge", "Ge", "Ge", "Ge", "Zn", "Se", "Zn", "Se", "Zn", "Se", "Zn", "Se", "Zn", "Se", "Zn", "Se", "Mg", "Se", "Mg", "Se", "Zn", "Se", "Zn", "Se", "Mg", "Se", "Zn", "Se", "Zn", "Se", "Zn", "Se", "Mg", "Se", "Zn", "Se", "Zn", "Se", "Zn", "Se", "Zn", "Se", "Zn", "Se", "Zn", "Se", "Zn", "Se", "Mg", "Se", "Mg", "Se", "Zn", "Se", "Zn", "Se", "Mg", "Se", "Zn", "Se", "Zn", "Se", "Zn", "Se", "Mg", "Se", "Zn", "Se"], "positions_A": [[7.99, 0.0, 0.999], [7.99, 1.412, 2.996], [1.998, 2.825, 2.996], [1.998, 4.238, 0.999], [7.99, 0.0, 4.994], [7.99, 1.412, 6.992], [1.998, 2.825, 6.992], [1.998, 4.238, 4.994], [7.99, 0.0, 8.989], [7.99, 1.412, 10.987], [1.998, 2.825, 10.987], [1.998, 4.238, 8.989], [7.99, 0.0, 12.984], [7.99, 1.412, 14.982], [1.998, 2.825, 14.982], [1.998, 4.238, 12.984], [7.99, 5.65, 0.999], [7.99, 7.062, 2.996], [1.998, 8.475, 2.996], [1.998, 9.888, 0.999], [7.99, 5.65, 4.994], [7.99, 7.062, 6.992], [1.998, 8.475, 6.992], [1.998, 9.888, 4.994], [7.99, 5.65, 8.989], [7.99, 7.062, 10.987], [1.998, 8.475, 10.987], [1.998, 9.888, 8.989], [7.99, 5.65, 12.984], [7.99, 7.062, 14.982], [1.998, 8.475, 14.982], [1.998, 9.888, 12.984], [3.995, 0.0, 0.999], [3.995, 1.412, 2.996], [5.993, 2.825, 2.996], [5.993, 4.238, 0.999], [3.995, 0.0, 4.994], [3.995, 1.412, 6.992], [5.993, 2.825, 6.992], [5.993, 4.238, 4.994], [3.995, 0.0, 8.989], [3.995, 1.412, 10.987], [5.993, 2.825, 10.987], [5.993, 4.238, 8.989], [3.995, 0.0, 12.984], [3.995, 1.412, 14.982], [5.993, 2.825, 14.982], [5.993, 4.238, 12.984], [3.995, 5.65, 0.999], [3.995, 7.062, 2.996], [5.993, 8.475, 2.996], [5.993, 9.888, 0.999], [3.995, 5.65, 4.994], [3.995, 7.062, 6.992], [5.993, 8.475, 6.992], [5.993, 9.888, 4.994], [3.995, 5.65, 8.989], [3.995, 7.062, 10.987], [5.993, 8.475, 10.987], [5.993, 9.888, 8.989], [3.995, 5.65, 12.984], [3.995, 7.062, 14.982], [5.993, 8.475, 14.982], [5.993, 9.888, 12.984], [7.974, 0.037, 17.01], [7.982, 1.398, 19.038], [1.981, 2.819, 19.004], [1.989, 4.242, 17.001], [7.97, 0.012, 21.071], [7.988, 1.38, 23.133], [1.979, 2.819, 23.168], [1.997, 4.111, 21.085], [7.975, 5.647, 17.017], [0.0, 7.09, 18.981], [1.984, 8.515, 19.008], [2.002, 9.976, 17.065], [7.987, 5.637, 21.077], [7.947, 7.03, 23.194], [1.996, 8.505, 23.188], [1.94, 9.867, 21.042], [4.016, 0.047, 17.021], [4.002, 1.456, 18.989], [6.01, 2.821, 19.014], [6.001, 4.221, 17.009], [3.996, 0.029, 21.088], [3.995, 1.441, 23.203], [6.01, 2.818, 23.165], [5.994, 4.107, 21.085], [4.011, 5.647, 17.017], [3.992, 7.107, 18.985], [6.004, 8.509, 19.005], [5.993, 9.912, 16.995], [3.999, 5.64, 21.075], [4.054, 7.045, 23.19], [6.013, 8.495, 23.164], [6.036, 9.822, 21.088], [7.974, 0.037, 25.185], [7.982, 1.398, 27.212], [1.981, 2.819, 27.179], [1.989, 4.242, 25.176], [7.97, 0.012, 29.246], [7.988, 1.38, 31.308], [1.979, 2.819, 31.342], [1.997, 4.111, 29.26], [7.975, 5.647, 25.192], [0.0, 7.09, 27.156], [1.984, 8.515, 27.183], [2.002, 9.976, 25.24], [7.987, 5.637, 29.251], [7.947, 7.03, 31.369], [1.996, 8.505, 31.363], [1.94, 9.867, 29.216], [4.016, 0.047, 25.195], [4.002, 1.456, 27.164], [6.01, 2.821, 27.189], [6.001, 4.221, 25.184], [3.996, 0.029, 29.262], [3.995, 1.441, 31.377], [6.01, 2.818, 31.339], [5.994, 4.107, 29.26], [4.011, 5.647, 25.192], [3.992, 7.107, 27.16], [6.004, 8.509, 27.179], [5.993, 9.912, 25.169], [3.999, 5.64, 29.25], [4.054, 7.045, 31.365], [6.013, 8.495, 31.338], [6.036, 9.822, 29.262]]}, "superlattice_after_relaxing": {"cell_A": [[7.99, 0.0, 0.0], [0.0, 11.3, 0.0], [0.0, 0.0, 32.33]], "symbols": ["Ge", "Ge", "Ge", "Ge", "Ge", "Ge", "Ge", "Ge", "Ge", "Ge", "Ge", "Ge", "Ge", "Ge", "Ge", "Ge", "Ge", "Ge", "Ge", "Ge", "Ge", "Ge", "Ge", "Ge", "Ge", "Ge", "Ge", "Ge", "Ge", "Ge", "Ge", "Ge", "Ge", "Ge", "Ge", "Ge", "Ge", "Ge", "Ge", "Ge", "Ge", "Ge", "Ge", "Ge", "Ge", "Ge", "Ge", "Ge", "Ge", "Ge", "Ge", "Ge", "Ge", "Ge", "Ge", "Ge", "Ge", "Ge", "Ge", "Ge", "Ge", "Ge", "Ge", "Ge", "Zn", "Se", "Zn", "Se", "Zn", "Se", "Zn", "Se", "Zn", "Se", "Zn", "Se", "Mg", "Se", "Mg", "Se", "Zn", "Se", "Zn", "Se", "Mg", "Se", "Zn", "Se", "Zn", "Se", "Zn", "Se", "Mg", "Se", "Zn", "Se", "Zn", "Se", "Zn", "Se", "Zn", "Se", "Zn", "Se", "Zn", "Se", "Zn", "Se", "Mg", "Se", "Mg", "Se", "Zn", "Se", "Zn", "Se", "Mg", "Se", "Zn", "Se", "Zn", "Se", "Zn", "Se", "Mg", "Se", "Zn", "Se"], "positions_A": [[8.0, 0.046, 1.12], [7.991, 1.606, 3.006], [2.004, 3.009, 3.012], [1.993, 4.284, 0.926], [7.996, 0.155, 4.989], [7.992, 1.574, 6.989], [1.999, 2.987, 7.014], [2.001, 4.402, 5.018], [7.99, 0.166, 8.991], [7.989, 1.574, 10.99], [1.996, 2.987, 11.016], [1.997, 4.4, 9.014], [7.988, 0.185, 12.998], [7.986, 1.476, 15.072], [1.995, 2.869, 14.911], [1.995, 4.423, 13.01], [7.987, 5.67, 1.145], [7.999, 7.253, 3.013], [2.004, 8.669, 3.009], [2.007, 9.97, 0.947], [7.998, 5.819, 5.002], [7.994, 7.23, 7.0], [2.0, 8.642, 7.026], [2.003, 10.041, 5.026], [7.991, 5.813, 8.991], [7.99, 7.226, 10.983], [1.996, 8.639, 11.013], [1.999, 10.056, 9.018], [7.988, 5.835, 12.984], [7.988, 7.117, 15.055], [1.995, 8.51, 14.893], [1.996, 10.073, 13.005], [3.998, 0.05, 1.154], [4.006, 1.606, 3.03], [5.998, 3.012, 3.038], [6.006, 4.266, 0.95], [3.997, 0.158, 5.005], [3.998, 1.577, 6.997], [5.996, 2.99, 7.018], [5.998, 4.414, 5.03], [3.997, 0.166, 8.991], [3.995, 1.576, 10.984], [5.992, 2.987, 11.018], [5.994, 4.4, 9.017], [3.993, 0.186, 12.985], [3.993, 1.473, 15.054], [5.989, 2.87, 14.905], [5.991, 4.424, 13.008], [4.008, 5.659, 1.12], [3.995, 7.241, 2.999], [5.994, 8.652, 3.005], [5.996, 9.964, 0.944], [3.996, 5.818, 4.998], [3.996, 7.23, 6.997], [5.996, 8.64, 7.016], [5.995, 10.045, 5.014], [3.996, 5.812, 8.99], [3.994, 7.226, 10.984], [5.992, 8.638, 11.015], [5.993, 10.053, 9.014], [3.993, 5.833, 12.988], [3.991, 7.112, 15.063], [5.988, 8.51, 14.903], [5.989, 10.073, 13.01], [7.981, -0.013, 16.946], [7.981, 1.226, 19.07], [1.976, 2.641, 19.021], [1.989, 4.152, 17.052], [7.97, -0.139, 21.1], [7.988, 1.227, 23.148], [1.98, 2.658, 23.16], [1.994, 3.96, 21.084], [7.983, 5.637, 16.928], [-0.002, 6.927, 19.017], [1.979, 8.337, 18.976], [1.992, 9.812, 17.006], [7.978, 5.473, 21.092], [7.946, 6.878, 23.191], [1.991, 8.354, 23.118], [1.945, 9.727, 20.989], [3.994, -0.016, 16.917], [3.994, 1.281, 18.992], [6.005, 2.641, 19.007], [5.991, 4.154, 17.044], [4.002, -0.121, 21.089], [3.993, 1.279, 23.201], [6.005, 2.655, 23.151], [5.99, 3.943, 21.07], [3.992, 5.642, 16.949], [3.992, 6.956, 19.033], [6.006, 8.336, 19.025], [5.989, 9.805, 17.034], [4.003, 5.476, 21.094], [4.044, 6.891, 23.189], [6.006, 8.335, 23.15], [6.036, 9.675, 21.089], [7.974, -0.13, 25.185], [7.984, 1.235, 27.205], [1.981, 2.654, 27.143], [1.99, 4.085, 25.155], [7.97, -0.162, 29.233], [7.992, 1.28, 31.272], [1.974, 2.792, 31.376], [1.998, 3.954, 29.204], [7.976, 5.488, 25.184], [-0.0, 6.925, 27.151], [1.984, 8.346, 27.112], [1.999, 9.806, 25.179], [7.976, 5.453, 29.226], [7.919, 6.921, 31.332], [1.994, 8.393, 31.265], [1.953, 9.72, 29.124], [4.012, -0.124, 25.187], [4.0, 1.287, 27.154], [6.008, 2.651, 27.147], [5.999, 4.064, 25.159], [4.009, -0.127, 29.254], [3.996, 1.343, 31.366], [6.019, 2.787, 31.389], [5.993, 3.929, 29.207], [4.009, 5.488, 25.185], [3.994, 6.944, 27.153], [6.005, 8.343, 27.144], [5.992, 9.75, 25.148], [4.01, 5.455, 29.217], [4.076, 6.935, 31.314], [6.01, 8.499, 31.383], [6.036, 9.664, 29.206]]}, "run_times": ["r²SCAN+rVV10 relaxation of a strained layer in VASP, 2 runs (4 to 32 atoms): 65 to 2,066 s each on 16 vCPUs (Intel Xeon).", "r²SCAN and HSE06 levels of a strained layer in VASP, 2 runs (4 to 32 atoms): 246 to 1,396 s each on 16 vCPUs (Intel Xeon).", "r²SCAN levels of a strained layer, without and with spin–orbit coupling, in VASP, 2 runs (4 to 32 atoms): 62 to 716 s each on 16 vCPUs (AMD EPYC, Intel Xeon).", "r²SCAN relaxation of the superlattice in VASP (128 atoms): 2,220 s on 60 vCPUs (Intel Xeon)."]}